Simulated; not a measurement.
{"formula": "BaIn2Al2", "space_group": "I4/mmm", "property": "orbital make-up of the electronic states", "method": {"name": "r²SCAN, with Löwdin's projections of the states", "program": "our DFT code", "known_error": "In our tests on 61 crystals, our DFT code and VASP agreed within 0.05 eV on a centre and 1 point on a share nine times in ten, but another choice of orbitals often changes a share by 10 to 60% of itself, and typically moves a centre by 0.1 eV, or by 0.3 for an early metal's d and 0.7 for a metal's p."}, "notes": ["Our DFT code projects the states on free atoms' orbitals, made orthogonal by Löwdin's method, and our own script averages over energy, so counts and shares are approximate.", "A shell's centre is the mean energy of the middle 80% of its filled states, over all its element's atoms, and its marks are the means around their 10% and 90% points. Its count includes its share of the bonds, so a formally empty shell has one too.", "Energies are from the Fermi level, and states are counted down to −17 eV. A shell may have gaps between its marks, so its centre is a mean and needn't be a level. Weight in a distant band can pull a mark far out, and the centre too.", "Densities of states are of both spins, and are converged to about 5%, except beside narrow peaks and in dips. Those at the Fermi level are averaged over about 0.1 eV, so beside a steep edge they take in its tail.", "The rest of the states lies in shells that aren't named, such as most elements' outer s, or in no orbital, as between the atoms. Most metals' empty p shells aren't projected on, so their neighbours' counts and shares take in part of that weight.", "The empty d shell of Ba is projected on for the shares, and not for the counts.", "The d shell of Ba is wide enough to take in part of the neighbours' states, so its weight at the Fermi level can be too high.", "These states are calculated without spin–orbit coupling, which would split Ba 5p and In 5p."], "caution": "The crystal's structure or ground state is in some doubt; see the notes after the results.", "values": {"filled_shells": {"Ba 5p": {"electrons_per_atom": 5.9, "centre_eV": -13.96, "lower_mark_eV": -14.1, "upper_mark_eV": -13.3}, "In 5s": {"electrons_per_atom": 1.1, "centre_eV": -5.66, "lower_mark_eV": -8.5, "upper_mark_eV": -1.8}, "In 5p": {"electrons_per_atom": 2.2, "centre_eV": -3.06, "lower_mark_eV": -7.5, "upper_mark_eV": -0.8}, "Al 3p": {"electrons_per_atom": 2.4, "centre_eV": -2.82, "lower_mark_eV": -7.3, "upper_mark_eV": -0.7}}, "states_at_the_fermi_level_per_eV_per_atom": 0.2, "mean_states_per_eV_per_atom_in_ranges_from_the_fermi_level": {"−1.5 to 0 eV": 0.39, "−0.3 to 0 eV": 0.22, "0 to 0.3 eV": 0.2, "0 to 1.5 eV": 0.43}, "shares_at_the_fermi_level_percent": {"Al 3p": 37, "In 5p": 28, "Ba 5d": 17, "In 5s": 13, "the rest": 5}, "states_at_the_fermi_level_per_eV_per_atom_of_its_element": {"Ba 5d": 0.16, "In 5s": 0.064, "In 5p": 0.14, "Al 3p": 0.18}}, "structure": {"cell": {"a": 4.815, "c": 11.496}, "sites": [["Ba", "2a", 0, 0, 0], ["In", "4d", 0, 0.5, 0.25], ["Al", "4e", 0, 0, 0.3854]], "relaxed_in": "r²SCAN", "starting_structure": "a calculated one from the Open Quantum Materials Database"}, "ground_state": {"method": "r²SCAN", "program": "our DFT code", "energy_above_hull_meV_per_atom": 7, "magnetic_order": "none"}, "notes_on_the_results": {"notes": ["Within 1.5 eV of the Fermi level the density of states, per eV and atom and averaged over about 0.1 eV, is highest (0.78) at +1.15 eV. Within 1.5 eV of the Fermi level it is lowest (0.17) at +0.05 eV.", "The remaining notes are on the crystal's structure and ground state.", "Learned potentials relaxed some other structures of this formula and put them higher, and DFT didn't calculate them, so one may still be lower."]}, "run_times": {"this_property": ["Our DFT code, r²SCAN single point with density of states, 2 runs (5 atoms, 8×8×8 k-mesh, 15×15×15 k-mesh for the density of states): 29 to 30 s each on 4 vCPUs (AMD EPYC).", "Of these, the runs added for the analysis of the shells (methods run: r²SCAN) used 2.0 vCPU-minutes.", "Of these, the runs added for the analysis of the Fermi level (methods run: r²SCAN) used 1.9 vCPU-minutes.", "A calculation may also rest on runs that weren't added for it."]}}